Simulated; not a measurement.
{"formula": "Zn2InTeO6", "space_group": "C2/c", "property": "refractive index and optical absorption", "method": {"name": "r²SCAN by independent particles, moved to HSE06's gap, without excitons, local fields, phonons or spin–orbit coupling", "program": "dft", "known_error": "We have no test on magnets, and in our tests on 54 other crystals with direct gaps over 1.2 eV, it missed the refractive index measured below the gap by 3% on average."}, "notes": ["Spin–orbit coupling, which is left out, may change the gap and this spectrum.", "The onsets share the error of HSE06's gap. We have no test on such magnets, and in our tests on 44 magnetic insulators of 3d metals HSE06 missed the measured gap by 0.7 eV on average.", "Coordinates of k are in the reciprocal axes of the conventional cell.", "The remaining notes are on the crystal's structure and ground state.", "The gap of an oxide of Zn, Cd, In or tetravalent Sn in r²SCAN is often half the real one.", "r²SCAN can choose the wrong magnetic order, or give one to a crystal that really has none."], "caution": "Some of these results are doubtful; see the notes after them.", "structure": {"cell": {"a": 9.806, "b": 9.432, "c": 5.549, "beta": 98.74}, "sites": [["Zn", "8f", 0.1839, 0.0929, 0.3093], ["In", "4e", 0, 0.4101, 0.25], ["Te", "4e", 0, 0.7781, 0.25], ["O", "8f", 0.1063, 0.2427, 0.0911], ["O", "8f", 0.1134, 0.4091, 0.6202], ["O", "8f", 0.1276, 0.0864, 0.6385]], "relaxed_in": "r²SCAN", "starting_structure": "a calculated one from the Alexandria database"}, "values": {"refractive_index_at_long_wavelengths": 2.65, "electronic_permittivity": 7.03, "refractive_index_at_589_nm": 1.71, "refractive_index_at_589_nm_by_polarisation": {"at 28° from a": 1.24, "along b": 1.75, "at 37° from c": 2.05}, "birefringence_at_long_wavelengths": 0.651, "birefringence_at_589_nm": 0.807, "abbe_number": null, "onset_of_direct_absorption_at_1_per_μm_eV": 1.19, "onset_above_band_gap_eV": 0.29, "onset_of_direct_absorption_at_10_per_μm_eV": 1.19, "direct_absorption_at_589_nm_per_μm": 0.39, "efficiency_of_an_ideal_solar_cell_0.5_μm_thick_by_direct_absorption_percent": 14.9}, "ground_state": {"method": "r²SCAN", "program": "dft", "energy_above_hull_meV_per_atom": 119, "magnetic_order": "antiferromagnetic"}, "notes_on_the_results": {"notes": ["Every transition is moved up by 0.70 eV, which makes the least direct gap 1.19 eV, as in HSE06. The band gap in HSE06 is 0.90 eV, and without phonons nothing is absorbed between the two.", "The transition across r²SCAN's least direct gap, at the zone-boundary point k = (0.5, 0.5, 0), is weak: its Kane energy 2|p|²/m is 0.57 eV, as a mean over polarisations. No transition at that point up to 3.0 eV higher has a mean Kane energy of 1 eV. But absorption is strong just above that gap, so the transition across the least direct gap doesn't describe the edge.", "Up to 8 eV, the mean ε₂, smoothed by 0.1 eV, has peaks of 17 at 1.3 eV and 4.5 at 3.6 eV.", "Light of 589 nm lies above the direct gap, so the index there is the real part of a complex one, which we haven't tested and which can change fast with the wavelength. The mean index rises by 0.6065 from 656 to 486 nm, for an Abbe number of 1.2, which doesn't count, since the crystal absorbs at or near those wavelengths.", "Sunlight (AM1.5G) offers 52.1 mA/cm² above the band gap of 0.90 eV, of which a film 500 nm thick on a mirror, with no reflection at its front, absorbs 27.1 by direct transitions. With only the radiative loss of a perfect absorber with that gap, a film's efficiency would be 14.9%. That is as uncertain as the absorption near the edge.", "The shift exceeds the gap that it corrects, so the strength of the absorption near the edge is uncertain. Where that absorption is strong, the index is uncertain too, even at long wavelengths. In a magnet one shift for all transitions is crude, and those within an ion's own shell, which colour many such crystals, are missing. If p, d or f levels of Te form a band edge, spin–orbit coupling mixes them, which can brighten a weak or forbidden transition, though not one that parity forbids.", "The remaining notes are on the crystal's structure and ground state.", "By the formula's charges, its Te has a partly filled s shell, so in the real crystal those ions may split into two valences, and have no moments. In our tests the lowest forms of BaBiO₃, SrBiO₃ and BiO₂ had two Bi sites and no moments."]}, "run_times": {"this_property": ["HSE06 single point with band energies (20 atoms, 36 k-points, bands at 8 k-points, spin-polarised): 81 s on 16 vCPUs (AMD EPYC).", "r²SCAN single point with independent-particle optics (20 atoms, 160 k-points, 80-point k-mesh for the optics, 146 bands, k·p interpolation between the k-points, spin-polarised): 66 s on 16 vCPUs (AMD EPYC).", "r²SCAN single point with independent-particle optics (20 atoms, 160 k-points, 1 k-point for the optics, 24 empty bands, spin-polarised): 70 s on 16 vCPUs (AMD EPYC).", "Together these used 58 vCPU-minutes."]}}